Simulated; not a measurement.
{"formula": "La2Ni2Al", "space_group": "Cmmm", "property": "orbital make-up of the electronic states", "method": {"name": "r²SCAN, with Löwdin's projections of the states", "program": "our DFT code", "known_error": "In our tests on 61 crystals, our DFT code and VASP agreed within 0.05 eV on a centre and 1 point on a share nine times in ten, but another choice of orbitals often changes a share by 10 to 60% of itself, and typically moves a centre by 0.1 eV, or by 0.3 for an early metal's d and 0.7 for a metal's p."}, "notes": ["Our DFT code projects the states on free atoms' orbitals, made orthogonal by Löwdin's method, and our own script averages over energy, so counts and shares are approximate.", "A shell's centre is the mean energy of the middle 80% of its filled states, over all its element's atoms, and its marks are the means around their 10% and 90% points. Its count includes its share of the bonds, so a formally empty shell has one too.", "Energies are from the Fermi level, and states are counted down to −12 eV, or −17 for La 5d and Al 3p. A shell may have gaps between its marks, so its centre is a mean and needn't be a level. Weight in a distant band can pull a mark far out, and the centre too.", "Densities of states are of both spins, and are converged to about 5%, except beside narrow peaks and in dips. Those at the Fermi level are averaged over about 0.1 eV, so beside a steep edge they take in its tail.", "The rest of the states lies in shells that aren't named, such as most elements' outer s, or in no orbital, as between the atoms. Most metals' empty p shells aren't projected on, so their neighbours' counts and shares take in part of that weight.", "The d shell of La is wide enough to take in part of the neighbours' states, so its weight in the filled states and at the Fermi level can be too high.", "The f shell of La is empty in the free atom, so its count is mixed in from other states, and its weight in the filled states and at the Fermi level depends much on the projection."], "structure": {"cell": {"a": 3.972, "b": 13.972, "c": 3.925}, "sites": [["La", "4i", 0, 0.1317, 0], ["Ni", "4j", 0, 0.3056, 0.5], ["Al", "2c", 0.5, 0, 0.5]], "relaxed_in": "r²SCAN", "starting_structure": "a calculated one from the Alexandria database"}, "values": {"filled_shells": {"La 5d": {"electrons_per_atom": 2.4, "centre_eV": -2.2, "lower_mark_eV": -4.6, "upper_mark_eV": -0.4}, "La 4f": {"electrons_per_atom": 0.2, "centre_eV": -1.47, "lower_mark_eV": -2.9, "upper_mark_eV": -0.3}, "Ni 3d": {"electrons_per_atom": 8.9, "centre_eV": -1.82, "lower_mark_eV": -2.6, "upper_mark_eV": -0.9}, "Al 3p": {"electrons_per_atom": 2.0, "centre_eV": -1.74, "lower_mark_eV": -4.5, "upper_mark_eV": -0.4}}, "states_at_the_fermi_level_per_eV_per_atom": 0.63, "mean_states_per_eV_per_atom_in_ranges_from_the_fermi_level": {"−1.5 to 0 eV": 1.25, "−0.3 to 0 eV": 0.56, "0 to 0.3 eV": 0.76, "0 to 1.5 eV": 0.86}, "shares_at_the_fermi_level_percent": {"La 5d": 43, "Ni 3d": 21, "Al 3p": 15, "La 4f": 5, "the rest": 15}, "states_at_the_fermi_level_per_eV_per_atom_of_its_element": {"La 5d": 0.68, "La 4f": 0.084, "Ni 3d": 0.34, "Al 3p": 0.48}}, "ground_state": {"method": "r²SCAN", "program": "our DFT code", "energy_above_hull_meV_per_atom": 64, "magnetic_order": "none"}, "notes_on_the_results": {"notes": ["Within 1.5 eV of the Fermi level the density of states, per eV and atom and averaged over about 0.1 eV, is highest (2.73) at −1.40 eV. It stays above half of that from −2.73 to −1.12 eV, which reaches beyond those 1.5 eV. Within 1.5 eV of the Fermi level it is lowest (0.56) at −0.15 eV.", "The remaining notes are on the crystal's structure and ground state.", "Another structure of this formula, one built by analogy in space group Immm, lies 40 meV per atom below the crystal."]}, "run_times": {"this_property": ["Our DFT code, r²SCAN single point with density of states (5 atoms, 9×9×9 k-mesh, 17×17×17 k-mesh for the density of states): 17 s on 16 vCPUs (Intel Xeon)."]}}